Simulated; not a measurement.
{"formula": "AgAlP2Se6", "space_group": "C2", "property": "Seebeck coefficient against doping and temperature", "of": {"carriers": "holes"}, "method": {"name": "Boltzmann equation at a constant relaxation time, on HSE06's bands with spin–orbit coupling, as our own script fitted them to its levels and r²SCAN's", "program": "The DFT code and BoltzTraP2 26.3.1", "known_error": "In our only tests with gaps over 1 eV in r²SCAN, on three oxides and TiCoSb, whose gaps reach 2.2 eV, it fell short of all 14 measured coefficients, typically by a third."}, "notes": ["BoltzTraP2 interpolated the bands from 201 k-points that symmetry leaves distinct, and misses further points near the edges by about 3 meV.", "Each mass is that of one parabolic band with as many holes and the same conductivity or Seebeck coefficient.", "The values without an axis are for grains of all orientations side by side. In so low a symmetry the axes are the conductivity's principal ones, which are found anew at each doping and temperature.", "While one sign of carrier conducts, the coefficient depends on how the relaxation time changes with energy, and not on its length. The second set of values has scattering in proportion to the density of states, which in doped crystals missed measurements by more, nearly always falling short, and sometimes had the wrong sign.", "Doping only moves the Fermi level in the static crystal's bands, which is crude at 10²¹ per cm³. Phonon drag and polarons are left out, and whether the crystal can be so doped or so heated isn't calculated.", "The remaining notes are on the crystal's structure and ground state.", "r²SCAN+rVV10 puts Cu's and Ag's filled d levels too high, so such a compound's gap is typically 0.6 to 1.1 eV too narrow, and can close."], "structure": {"cell": {"a": 6.341, "b": 10.994, "c": 7.059, "beta": 106.72}, "sites": [["Ag", "2a", 0, 0, 0], ["Al", "2a", 0, 0.6662, 0], ["P", "4c", 0.0528, 0.3334, 0.1644], ["Se", "4c", 0.2189, 0.5093, 0.2535], ["Se", "4c", 0.225, 0.6756, 0.7502], ["Se", "4c", 0.2465, 0.8146, 0.2508]], "relaxed_in": "r²SCAN+rVV10", "starting_structure": "a calculated one from the Materials Project"}, "values": {"net_doping_per_cm3": [1e+18, 1e+19, 1e+20, 1e+21], "seebeck_coefficient_microvolt_per_K": {"300 K": [448, 255, 110, 80], "600 K": [600, 404, 232, 117], "900 K": [698, 500, 310, 149]}, "seebeck_coefficient_with_scattering_by_density_of_states_microvolt_per_K": {"300 K": [390, 197, 35, -46], "600 K": [492, 296, 111, -24], "900 K": [576, 378, 185, 22]}, "seebeck_coefficient_by_axis_microvolt_per_K": {"best conducting": {"300 K": [445, 252, 103, 65], "600 K": [584, 388, 214, 100], "900 K": [679, 481, 291, 133]}, "second": {"300 K": [458, 265, 120, 94], "600 K": [618, 423, 251, 132], "900 K": [718, 520, 330, 163]}, "third": {"300 K": [441, 248, 111, 87], "600 K": [618, 423, 253, 127], "900 K": [712, 515, 324, 158]}}, "conductivity_over_relaxation_time_1e18_per_ohm_m_s": {"300 K": [0.044, 0.44, 3.8, 21], "600 K": [0.03, 0.3, 2.6, 16], "900 K": [0.019, 0.18, 1.7, 13]}, "conductivity_over_relaxation_time_by_axis_1e18_per_ohm_m_s": {"best conducting": {"300 K": [0.077, 0.76, 6.4, 28], "600 K": [0.049, 0.48, 4.1, 22], "900 K": [0.028, 0.27, 2.5, 17]}, "second": {"300 K": [0.039, 0.39, 3.7, 26], "600 K": [0.029, 0.29, 2.7, 19], "900 K": [0.02, 0.2, 1.9, 15]}, "third": {"300 K": [0.018, 0.18, 1.4, 9.1], "600 K": [0.013, 0.13, 1.1, 7.4], "900 K": [0.0085, 0.085, 0.8, 6.0]}}, "fermi_level_below_the_valence_band_top_eV": {"300 K": [-0.07, -0.01, 0.09, 0.23], "600 K": [-0.22, -0.1, 0.03, 0.19], "900 K": [-0.42, -0.24, -0.06, 0.15]}, "conductivity_mass_in_electron_masses": {"300 K": [0.63, 0.64, 0.74, 1.4], "600 K": [0.93, 0.95, 1.1, 1.8], "900 K": [1.5, 1.5, 1.6, 2.2]}, "seebeck_mass_in_electron_masses": {"300 K": [0.7, 0.71, 0.87, 2.8], "600 K": [1.1, 1.2, 1.4, 2.2], "900 K": [1.6, 1.6, 1.7, 2.0]}, "highest_power_factor_over_relaxation_time_1e10_W_per_m_K2_s": {"300 K": 13, "600 K": 23, "900 K": 28}, "doping_at_that_power_factor_per_cm3": {"300 K": 9e+20, "600 K": 7e+20, "900 K": 8e+20}, "seebeck_coefficient_at_that_power_factor_microvolt_per_K": {"300 K": 84, "600 K": 132, "900 K": 167}, "with_a_coefficient_of_at_least_100_microvolt_per_K": {"highest_power_factor_over_relaxation_time_1e10_W_per_m_K2_s": {"300 K": 5.2}, "doping_at_that_power_factor_per_cm3": {"300 K": 1e+20}, "seebeck_coefficient_at_that_power_factor_microvolt_per_K": {"300 K": 100}}, "gap_of_these_bands_eV": 1.99}, "ground_state": {"method": "r²SCAN+rVV10", "program": "dft", "energy_above_hull_meV_per_atom": 0, "magnetic_order": "none"}, "notes_on_the_results": {"notes": ["The bands are r²SCAN's, corrected by a fit to HSE06's own levels at 38 k-points. Near the edges the fit misses a point that is left out of it by about 3 meV, on average.", "The bands have a gap of 1.99 eV, against a gap of 1.48 eV in r²SCAN with spin–orbit coupling.", "Within 0.3 eV of their top, the valence bands have maxima at the zone-boundary point k = (0, 1, 0) (one valley), at a point near k = (0.47, 0.64, −0.3) (4 valleys, in one spin–orbit branch, 0.19 eV lower), at the zone-boundary point k = (0, 0, 0.5) (one valley, 0.19 eV lower) and at the zone-boundary point k = (0.5, 0.5, 0) (2 valleys, in one spin–orbit branch, 0.21 eV lower). Here k is in the reciprocal axes of the conventional cell. Valleys with a barrier of under 15 meV between them count as one. Where the coupling parts the spins, a valley that is named for a point may lie beside it.", "The highest power factor is sought among the dopings of 10¹⁷ to 10²¹ per cm³ that give the coefficient the carriers' own sign, and leave the Fermi level within 0.5 eV of the gap. At 300 K its coefficient is under 100 μV/K in size, so the carriers' own conduction of heat would leave a poor thermoelectric."]}, "run_times": {"this_property": ["r²SCAN single point, 2 runs (10 atoms): 11 s (45 k-points) and 34 s (180 k-points) on 4 vCPUs (AMD EPYC).", "r²SCAN single point with band energies (10 atoms, 45 k-points, bands at 108 k-points): 12 s on 16 vCPUs (AMD EPYC).", "r²SCAN single point with band energies, 2 runs (10 atoms, 45 k-points): 12 s (bands at 10 k-points) and 15 s (bands at 20 k-points) on 4 vCPUs (AMD EPYC).", "r²SCAN+SOC single point with band energies, 6 runs (10 atoms, 45 k-points): from 11 s (bands at 8 k-points) to 77 s (bands at 64 k-points) on 16 vCPUs, summing to 3.2 min.", "Gaussian-process model of a hybrid's correction to the bands, 3 runs: 1 to 2 s each on 4 vCPUs (AMD EPYC), summing to 5 s.", "HSE06+SOC single point with band energies, 2 runs (10 atoms, 18 k-points, light settings): 2.1 min (bands at 12 k-points) and 2.2 min (bands at 18 k-points) on 16 vCPUs (AMD EPYC).", "BoltzTraP2, band interpolation and Boltzmann transport (10 atoms, 14 bands, 201 irreducible k-points): 7 s on 4 vCPUs (AMD EPYC).", "BoltzTraP2, band interpolation and search for valleys (10 atoms, 14 bands, 201 irreducible k-points): 4 s on 4 vCPUs (AMD EPYC).", "Together these used 2.2 vCPU-hours."]}}